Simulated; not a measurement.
{"formula": "SrTaF7", "space_group": "P2_1/m", "property": "point defect", "of": {"defect": "F vacancy", "site": ["F", "2e", 0.649, 0.25, 0.0514]}, "method": {"name": "HSE06 supercell at one k-point, with the atoms held where r²SCAN left them after a search in PBEsol, and corrected for its size", "program": "VASP 6.6.1, with our DFT code for the band gap and the permittivities, and pydefect 0.10.1 for the correction", "known_error": "Seven anion vacancies' levels were 0.5 eV from measured ones on average."}, "notes": ["Charges from +1 to −1 were calculated, in a supercell of 72 atoms whose images lie 9.9 Å apart. There, at one mean-value k-point, away from Γ, VASP relaxed eight defect structures with PBEsol, and then, with r²SCAN, the best at each charge that the defect held. A relaxation stops, often at its first step in the second functional, once it is predicted to gain under 4 meV more in the first or 8 meV in the second, and that gain is counted. One that runs out of steps may have up to 50 meV left. The size correction (after Kumagai and Oba) uses a static permittivity of 7.7 to 8.6 by axis. Of three sites it is on the one that is lowest at a charge of +1, by 0.12 and 0.37 eV in PBEsol. Its other charges were started only there, and on another site its levels may differ. Of the five sites that F has, only three were calculated.", "The remaining notes are on the crystal's structure and ground state.", "The gap of a halide in r²SCAN is typically 25 to 35% too narrow, by our tests."], "caution": "Some of these results are doubtful; see the notes after them.", "values": {"host_band_gap_eV": 7.85, "stable_charges": [1, 0], "further_charges_may_be_stable": true, "transition_levels": [{"charges": "+1/0", "above_valence_band_eV": 6.42, "below_conduction_band_eV": 1.42}]}, "structure": {"cell": {"a": 4.875, "b": 7.218, "c": 6.718, "beta": 94.29}, "sites": [["Sr", "2e", 0.031, 0.25, 0.3169], ["Ta", "2e", 0.4644, 0.25, 0.7817], ["F", "2e", 0.1671, 0.25, 0.9542], ["F", "2e", 0.5837, 0.25, 0.5053], ["F", "2e", 0.649, 0.25, 0.0514], ["F", "4f", 0.1923, 0.0758, 0.6412], ["F", "4f", 0.3239, 0.5264, 0.2155]], "relaxed_in": "r²SCAN", "starting_structure": "a calculated one from the Materials Project"}, "ground_state": {"method": "r²SCAN", "program": "our DFT code", "energy_above_hull_meV_per_atom": 0, "magnetic_order": "none"}, "notes_on_the_results": {"notes": ["VASP then ran HSE06 on two of the defect's structures and on the perfect cell, with the atoms held. Those are the states that were stable in r²SCAN or might become so, and the hybrid hasn't tested any other charge. The valence-band top is the perfect cell's highest level, moved by r²SCAN's step from its k-point to the true top, and the gap of 7.8 eV is HSE06's by our DFT code. These values leave out spin–orbit coupling, which narrows the ground state's gap by 0.04 eV.", "As the Fermi level rises through the gap, the defect's charge seems to go from +1 to 0. (+1/0) lies 6.42 eV above the valence-band top and 1.42 eV below the conduction-band bottom. No negative state was found to be stable in the gap.", "Counting from the valence-band top, the study from r²SCAN's energies, in the same gap, has (+1/0) at 6.43 eV.", "At a charge of +1, its nearest Ta (at first 1.96 Å away) moves about 0.2 Å outwards, and its nearest F (at first 2.39 Å away) moves about 0.45 Å inwards. At a charge of 0, with one unpaired electron and 89% of the atoms' spin on one Ta, its nearest Ta (at first 1.96 Å away) moves about 0.15 Å outwards, and its nearest F (at first 2.39 Å away) moves about 0.35 Å inwards.", "The study in r²SCAN has these doubts, which the hybrid hasn't tested. A separate search, for the crystal's doping limits, found this defect lower, with a formation energy at the valence-band top of 8.93 eV at a charge of −1, though perhaps on another site. So a stable charge or a level may be missing or wrong here.", "HSE06 often makes so wide a gap too narrow, by a few tenths of an eV or, in the widest, by over 2 eV, so levels may lie further from one edge or both than is given, and one just inside the true gap may be missed."]}, "run_times": {"this_property": ["Our DFT code, r²SCAN single point (18 atoms, 40 k-points): 8 s on 4 vCPUs (AMD EPYC).", "Our DFT code, HSE06 single point with band energies (18 atoms, 24 k-points, bands at 2 k-points): 48 s on 16 vCPUs (AMD EPYC).", "Our DFT code, r²SCAN single point with band energies (18 atoms, 72 k-points, bands at 4 k-points): 11 s on 4 vCPUs (AMD EPYC).", "Our DFT code, r²SCAN DFPT Γ-point phonons, permittivity and Born charges with their ground state (18 atoms, 40 k-points, further k-points of its own for the field's response): 30 s on 16 vCPUs (AMD EPYC).", "pydefect, finite-size charge corrections, 9 runs: 2 to 3 s each on 4 vCPUs (AMD EPYC), summing to 22 s.", "Its runs, timed or not, include those on the perfect crystal, and the semilocal search for the defect's structures."]}}